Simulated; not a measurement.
{"formula": "Gd2Mo3O12", "space_group": "Pba2", "property": "Bader charges", "method": {"name": "r²SCAN, with Bader's analysis of the density", "program": "our DFT code", "known_error": "In our tests on over 100 crystals, our DFT code's and VASP's mean charges of an element differed by 0.01 e in the median, and by about 0.3 e at most, in perchlorates, where our DFT code's match a calculation with all the electrons."}, "notes": ["Sites are numbered by element in the order of the structure's list, and are given only where an element's atoms differ by 0.05 e or more.", "A Bader charge is not an oxidation state: in a salt it's usually smaller, and in an alloy it also counts how the atoms share the space.", "Our own script averages the atoms' charges, and gives any maximum of the density on a bond between two like atoms of a non-metal or metalloid to those atoms.", "The remaining notes are on the crystal's structure and ground state.", "A real form can lie above another if it is made at high pressure or temperature. DFT can also misrank two forms, as r²SCAN puts rutile above anatase, and hcp Co above bcc.", "In a wide-gap oxide of Ti, V, Nb, Ta, Mo or W, the gap in r²SCAN is typically 0 to 15% below the measured edge of absorption, by our tests.", "r²SCAN can choose the wrong magnetic order, or give one to a crystal that really has none."], "caution": "The crystal's structure or ground state is in some doubt; see the notes after the results.", "structure": {"cell": {"a": 10.405, "b": 10.445, "c": 10.711}, "sites": [["Gd", "4c", 0.0075, 0.1886, 0], ["Gd", "4c", 0.1888, 0.5048, 0.4744], ["Mo", "4c", 0.0031, 0.7931, 0.38], ["Mo", "4c", 0.2056, 0.5122, 0.0936], ["Mo", "4c", 0.242, 0.7573, 0.7367], ["O", "4c", 0.0066, 0.3718, 0.4279], ["O", "4c", 0.0223, 0.1958, 0.2184], ["O", "4c", 0.1142, 0.3877, 0.0283], ["O", "4c", 0.1162, 0.1172, 0.4564], ["O", "4c", 0.1233, 0.829, 0.8305], ["O", "4c", 0.1288, 0.9942, 0.0483], ["O", "4c", 0.1451, 0.182, 0.8351], ["O", "4c", 0.1697, 0.6441, 0.6373], ["O", "4c", 0.1567, 0.6643, 0.0421], ["O", "4c", 0.1585, 0.8458, 0.4175], ["O", "4c", 0.1833, 0.3748, 0.6435], ["O", "4c", 0.1925, 0.5107, 0.2566]], "relaxed_in": "r²SCAN", "starting_structure": "a calculated one from the Open Quantum Materials Database"}, "values": {"mean_charges_e": {"Gd": 2.3, "Mo": 2.75, "O": -1.07}, "charges_of_unlike_sites_e": {"O1": -1.14, "O2": -1.06, "O3": -1.06, "O4": -1.06, "O5": -1.06, "O6": -1.14, "O7": -1.06, "O8": -1.06, "O9": -1.06, "O10": -1.05, "O11": -1.06, "O12": -1.05}, "mean_basin_volumes_Å3": {"Gd": 14.8, "Mo": 11.4, "O": 17.7}}, "ground_state": {"method": "r²SCAN", "program": "our DFT code", "energy_above_hull_meV_per_atom": 9, "magnetic_order": "antiferromagnetic", "kind_of_order_is_decided_in_this_method": false}, "notes_on_the_results": {"notes": ["The basins leave out 5% of the cell, where the density is under 0.001 electrons per bohr³.", "The remaining notes are on the crystal's structure and ground state.", "The crystal lies 9 meV per atom above another structure of this formula, a measured one (COD 4002087) in space group C2/c.", "The magnetic order is undecided, since the lowest states are too close to rank with confidence."]}, "run_times": {"this_property": ["Our DFT code, r²SCAN single point with Bader charges (68 atoms, 36 k-points, spin-polarised): 12 min on 16 vCPUs (AMD EPYC)."]}}